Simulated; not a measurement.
{"formula": "Th2S3", "space_group": "Pnma", "property": "relaxed structure and ground state", "method": {"name": "LAK", "program": "VASP 6.6.1", "in_general": "The crystal is relaxed with density functional theory in VASP, a plane-wave PAW code, using LAK, a meta-GGA functional, with spin. DFT starts from a learned potential's guess (PET-MAD or PET-OMat) where that lies near the starting structure, and from the starting structure too where the guess goes far. A few collinear magnetic orders are tried wherever a moment survives, and the relaxation keeps the starting symmetry unless such an order lowers it. All this is at 0 K, for perfectly ordered crystals, without zero-point energy, spin–orbit coupling, a Hubbard U or long-range dispersion forces. VASP gives the energies, forces and stresses, and our own optimiser moves the atoms and the cell, with the stress corrected for the finite cutoff.", "caveats": ["The ground state's runs didn't search the filling of the open d or f shell, so a state of lower energy, perhaps with a gap, may have been missed."]}, "notes": ["Thorium has no stable isotope, so this crystal is radioactive."], "structure": {"cell": {"a": 10.987, "b": 3.961, "c": 11.262}, "sites": [["Th", "4c", 0.0229, 0.25, 0.1823], ["Th", "4c", 0.1945, 0.25, 0.5164], ["S", "4c", 0.124, 0.25, 0.9445], ["S", "4c", 0.2859, 0.25, 0.1987], ["S", "4c", 0.4454, 0.25, 0.8756]], "relaxed_in": "LAK", "starting_structure": "a calculated one from the Materials Project", "before_relaxation": {"space_group": "Pnma", "cell": {"a": 10.877, "b": 3.933, "c": 10.972}, "sites": [["Th", "4c", 0.0184, 0.25, 0.1841], ["Th", "4c", 0.1953, 0.25, 0.5145], ["S", "4c", 0.1241, 0.25, 0.9446], ["S", "4c", 0.2811, 0.25, 0.2023], ["S", "4c", 0.4469, 0.25, 0.8764]]}}, "values": {"volume_Å3_per_atom": 24.51, "density_g_per_cm3": 7.59, "formation_energy_eV_per_atom": -2.228, "band_gap_eV": 0.0, "magnetic_order": "ferromagnetic", "net_spin_moment_μB_per_formula_unit": 0.44, "largest_atomic_spin_moment_μB": 0.09}, "notes_on_the_results": {"notes": ["Relaxed Th₂S₃: space group Pnma, 20 atoms in the primitive cell, 24.51 Å³ per atom, 7.59 g/cm³", "Neighbours: Th1 has 7 S (2 at 2.90, 3 at 2.93 and 2 at 2.96 Å) and 2 Th at 3.96 Å. Th2 has 8 S (7 at 2.86 to 2.99 and 1 at 3.72 Å). S1 has 5 Th (1 at 2.90, 2 at 2.92 and 2 at 2.93 Å). S2 has 5 Th (4 at 2.86 to 2.93 and 1 at 3.72 Å). S3 has 5 Th (2 at 2.96, 2 at 2.97 and 1 at 2.99 Å).", "Formation energy: −2.228 eV per atom, from fcc Th (space group Fm-3m) and orthorhombic S₈ (space group Fddd).", "Magnetism: undecided, since no order with opposed spins was tried. The results here are for parallel spins, which make it ferromagnetic, with a net moment of 0.44 μB per formula unit (μ₀M = 0.042 T). The pairs that S bridges at over 140° are Th–S–Th at 5.70 to 5.81 Å (154 to 166°). The moments within atomic spheres, whose radii are about 0.4 of each atom's shortest bond and so grow with it, are Th1 0.09, Th2 0.07 μB. DFT often gives a metal weak moments that the real one lacks, so these may not be real.", "This is the lowest state found from two collinear starts. On the structure relaxed from parallel spins, rougher runs with fewer k-points give the states these energies in meV per Th: parallel, 0; no moments, +7.0. With each relaxed and with the full k-points, the best other state lies 6.0 meV per Th higher.", "Band gap (LAK): none, so it is a metal. The density of states at the Fermi level, averaged over about 0.1 eV, is 0.41 per eV per atom. Its spin polarisation is 31%, in favour of the minority spin."]}, "run_times": {"this_calculation": ["VASP, LAK single point, 2 runs (20 atoms, light settings): 7.9 min (12 k-points, spin-polarised) and 8.7 min (48 k-points) on 4 vCPUs.", "VASP, LAK single point, 3 runs (20 atoms): from 4.7 min (90 k-points) to 17 min (90 k-points, spin-polarised) on 16 vCPUs, summing to 31 min.", "The learned potential PET-OMat, finite-difference Hessian to precondition DFT's relaxation, 2 runs (20 atoms): 10 to 20 s each on 4 vCPUs (Intel Xeon).", "VASP, LAK relaxation, 2 runs (20 atoms, 40 k-points): 13 min (4 steps) and 42 min (spin-polarised, 6 steps) on 16 vCPUs (Intel Xeon).", "VASP, LAK single point with band energies (20 atoms, 90 k-points, bands at 65 k-points, spin-polarised): 44 min on 16 vCPUs (Intel Xeon).", "Together these used 36 vCPU-hours."]}}